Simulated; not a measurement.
{"formula": "LaGe3", "space_group": "P6_3/mmc", "property": "relaxed structure and formation energy", "method": {"name": "r²SCAN", "program": "dft", "known_error": "On alloys and other crystals with few anions or none in our tests, it missed measured formation enthalpies by 0.05 eV per atom and volumes by 1.5% on average. Its competing phases and elements may have used any of our builds. Put on one zero, their energies agreed within 0.13 meV per atom in nine of ten, but about one magnetic run in fifty ended in another state."}, "notes": ["A learned potential took the relaxation's first steps, and DFT finished it. No distortion of lower symmetry was looked for, except any that an order of spins or orbitals brings, so the crystal may be unstable against one.", "The hull is built from a list of measured and predicted phases of these elements, in the same method. Most of those were relaxed by a learned potential and then loosely by DFT, which in a few left the potential's cell as it was.", "The states at the Fermi level are averaged over about 0.1 eV.", "The formation energy is relative to double hcp La and diamond Ge."], "values": {"formation_energy_eV_per_atom": -0.484, "energy_above_hull_meV_per_atom": 88, "cohesive_energy_eV_per_atom": 4.38, "band_gap_eV": 0.0, "states_at_fermi_level_per_eV_per_atom": 0.4, "unenhanced_sommerfeld_coefficient_mJ_per_K2_per_mol_of_atoms": 0.94, "density_g_per_cm3": 6.73, "volume_Å3_per_atom": 22.02, "magnetic_order": "none", "dimensions_of_bonding": 3, "is_polar": false, "nearest_neighbours_Å": {"Ge–Ge": 2.67, "La–Ge": 3.23}, "neighbours": {"La": "12 Ge (6 at 3.23 and 6 at 3.28 Å) [distorted anticuboctahedron]", "Ge": "6 Ge (2 at 2.67 and 4 at 2.90 Å) and 4 La (2 at 3.23 and 2 at 3.28 Å)"}, "lowest_mixture_of_other_formulas": [{"formula": "La6Ge11", "space_group": "P2_1/c", "share_of_atoms": 0.708, "formation_energy_eV_per_atom": -0.808, "structure_is_from": "the Materials Project"}, {"formula": "Ge", "share_of_atoms": 0.292}], "energy_above_that_mixture_meV_per_atom": 88}, "structure": {"cell": {"a": 6.427, "c": 4.924}, "sites": [["La", "2c", "1/3", "2/3", 0.25], ["Ge", "6h", 0.8614, 0.7228, 0.25]], "relaxed_in": "r²SCAN", "before_relaxation": {"source": "a calculated one from the Alexandria database", "space_group": "P6_3/mmc", "cell": {"a": 6.369, "c": 5.09}, "sites": [["La", "2c", "1/3", "2/3", 0.25], ["Ge", "6h", 0.8601, 0.7202, 0.25]]}}, "notes_on_the_results": {"notes": ["Another structure of this formula, one built by analogy in space group Cmcm, lies 9 meV per atom below the crystal. That structure has a formation energy of −0.493 eV per atom and 23.2 Å³ per atom, and is listed with 8 atoms in its primitive cell. On its own mesh of k-points, that structure's gap is zero in r²SCAN.", "The relaxed crystal is itself among the listed phases, one built by analogy with a form of PmGe₃.", "No lower state came from starting with parallel or opposed spins."]}, "run_times": {"relaxation_and_ground_state": ["The learned potential PET-MAD, first guess at the structure, which DFT may not use (8 atoms): 11 s on 4 vCPUs (AMD EPYC).", "r²SCAN single point, 7 runs (8 atoms): from 7 s (252 k-points, light settings) to 14 s (252 k-points, spin-polarised, light settings) on 4 vCPUs (AMD EPYC), summing to 75 s.", "r²SCAN single point, 3 runs (16 atoms, spin-polarised, light settings): from 8 s (144 k-points) to 13 s (126 k-points) on 16 vCPUs (AMD EPYC), summing to 30 s.", "r²SCAN relaxation (8 atoms, 288 k-points, 5 steps): 18 s on 4 vCPUs (AMD EPYC).", "r²SCAN relaxation (8 atoms, 640 k-points, 5 steps): 10 s on 16 vCPUs (AMD EPYC).", "r²SCAN single point with band energies (8 atoms, 288 k-points, bands at 116 k-points): 13 s on 4 vCPUs (AMD EPYC).", "Together these used 18 vCPU-minutes."]}}